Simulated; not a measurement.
{"formula": "LiTlS2", "space_group": "I-42d", "property": "orbital make-up of the electronic states", "method": {"name": "r²SCAN, with Löwdin's projections of the states", "program": "our DFT code", "known_error": "In our tests on 61 crystals, our DFT code and VASP agreed within 0.05 eV on a centre and 1 point on a share nine times in ten, but another choice of orbitals often changes a share by 10 to 60% of itself, and typically moves a centre by 0.1 eV, or by 0.3 for an early metal's d and 0.7 for a metal's p."}, "notes": ["Our DFT code projects the states on free atoms' orbitals, made orthogonal by Löwdin's method, and our own script averages over energy, so counts and shares are approximate.", "A shell's centre is the mean energy of the middle 80% of its filled states, over all its element's atoms, and its marks are the means around their 10% and 90% points. Its count includes its share of the bonds, so a formally empty shell has one too.", "Energies are from the valence-band top, and states are counted down to −17 eV. A shell may have gaps between its marks, so its centre is a mean and needn't be a level. Weight in a distant band can pull a mark far out, and the centre too.", "The shares of the highest filled and the lowest empty state are means over any states that are degenerate with them. Those within 0.3 eV can differ, since a flatter band nearby can outweigh that state.", "The rest of the states lies in shells that aren't named, such as most elements' outer s, or in no orbital, as between the atoms. Most metals' empty p shells aren't projected on, so their neighbours' counts and shares take in part of that weight.", "These states are calculated without spin–orbit coupling, which would split Tl 6p.", "The remaining notes are on the crystal's structure and ground state.", "The gap in r²SCAN is typically 20 to 30% too narrow, by our tests."], "values": {"filled_shells": {"Tl 6s": {"electrons_per_atom": 1.1, "centre_eV": -5.99, "lower_mark_eV": -11.9, "upper_mark_eV": -4.5}, "Tl 6p": {"electrons_per_atom": 1.4, "centre_eV": null, "lower_mark_eV": null, "upper_mark_eV": -1.2}, "S 3p": {"electrons_per_atom": 4.8, "centre_eV": -1.5, "lower_mark_eV": -4.1, "upper_mark_eV": -0.5}}, "shares_within_0.3_eV_of_the_valence_band_top_percent": {"S 3p": 95, "Tl 6p": 1, "the rest": 3}, "shares_within_0.3_eV_of_the_conduction_band_bottom_percent": {"S 3p": 44, "Tl 6s": 26, "Tl 6p": 1, "the rest": 29}, "shares_of_the_highest_filled_state_percent": {"S 3p": 96, "Tl 6p": 1, "the rest": 3}, "shares_of_the_lowest_empty_state_percent": {"S 3p": 38, "Tl 6s": 26, "the rest": 36}}, "structure": {"cell": {"a": 5.74, "c": 11.537}, "sites": [["Li", "4a", 0, 0, 0], ["Tl", "4b", 0, 0, 0.5], ["S", "8d", 0.233, 0.25, 0.125]], "relaxed_in": "r²SCAN", "starting_structure": "a calculated one, made by putting other elements into a structure from the Materials Project or the Crystallography Open Database and relaxing it with the learned potential PET-OMat"}, "ground_state": {"method": "r²SCAN", "program": "our DFT code", "energy_above_hull_meV_per_atom": 0, "magnetic_order": "none"}, "notes_on_the_results": {"notes": ["Part of Tl 6p lies far down, among the s bands, which pull its lower mark down to −12.4 eV, and can pull its centre too, which comes out at −4.65 eV, so neither is given as a value."]}, "run_times": {"this_property": ["Our DFT code, r²SCAN single point with density of states (8 atoms, 5×5×5 k-mesh, 11×11×11 k-mesh for the density of states): 23 s on 16 vCPUs (Intel Xeon)."]}}